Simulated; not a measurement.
{"formula": "La3RuGe", "space_group": "Pm", "property": "orbital make-up of the electronic states", "method": {"name": "r²SCAN, with Löwdin's projections of the states", "program": "our DFT code", "known_error": "In our tests on 61 crystals, our DFT code and VASP agreed within 0.05 eV on a centre and 1 point on a share nine times in ten, but another choice of orbitals often changes a share by 10 to 60% of itself, and typically moves a centre by 0.1 eV, or by 0.3 for an early metal's d and 0.7 for a metal's p."}, "notes": ["Our DFT code projects the states on free atoms' orbitals, made orthogonal by Löwdin's method, and our own script averages over energy, so counts and shares are approximate.", "A shell's centre is the mean energy of the middle 80% of its filled states, over all its element's atoms, and its marks are the means around their 10% and 90% points. Its count includes its share of the bonds, so a formally empty shell has one too.", "Energies are from the Fermi level, and states are counted down to −12 eV, or −17 for La 5d, Ge 4s and Ge 4p. A shell may have gaps between its marks, so its centre is a mean and needn't be a level. Weight in a distant band can pull a mark far out, and the centre too.", "Densities of states are of both spins, and are converged to about 5%, except beside narrow peaks and in dips. Those at the Fermi level are averaged over about 0.1 eV, so beside a steep edge they take in its tail.", "The rest of the states lies in shells that aren't named, such as most elements' outer s, or in no orbital, as between the atoms. Most metals' empty p shells aren't projected on, so their neighbours' counts and shares take in part of that weight.", "The d shell of La is wide enough to take in part of the neighbours' states, so its weight in the filled states and at the Fermi level can be too high.", "The f shell of La is empty in the free atom, so its count is mixed in from other states, and its weight in the filled states and at the Fermi level depends much on the projection.", "The remaining notes are on the crystal's structure and ground state.", "The crystal's structure is within 0.1 Å of space group Amm2."], "caution": "The crystal's structure or ground state is in some doubt; see the notes after the results.", "structure": {"cell": {"a": 8.17, "b": 4.805, "c": 8.189, "beta": 117.83}, "sites": [["La", "1a", 0, 0, 0], ["La", "1a", 0.1499, 0, 0.5571], ["La", "1a", 0.5575, 0, 0.1478], ["La", "1b", 0.3068, 0.5, 0.3056], ["La", "1b", 0.5855, 0.5, 0.838], ["La", "1b", 0.8368, 0.5, 0.5849], ["Ru", "1a", 0.417, 0, 0.4149], ["Ru", "1a", 0.7203, 0, 0.7225], ["Ge", "1b", 0.2403, 0.5, 0.888], ["Ge", "1b", 0.8891, 0.5, 0.2414]], "relaxed_in": "r²SCAN", "starting_structure": "a calculated one from the Open Quantum Materials Database"}, "values": {"filled_shells": {"La 5d": {"electrons_per_atom": 2.1, "centre_eV": -2.04, "lower_mark_eV": -4.4, "upper_mark_eV": -0.4}, "La 4f": {"electrons_per_atom": 0.2, "centre_eV": -1.75, "lower_mark_eV": -3.2, "upper_mark_eV": -0.3}, "Ru 4d": {"electrons_per_atom": 7.3, "centre_eV": -2.53, "lower_mark_eV": -3.5, "upper_mark_eV": -1.4}, "Ge 4s": {"electrons_per_atom": 1.4, "centre_eV": -7.96, "lower_mark_eV": -8.1, "upper_mark_eV": -7.7}, "Ge 4p": {"electrons_per_atom": 3.0, "centre_eV": -1.77, "lower_mark_eV": -2.7, "upper_mark_eV": -1.1}}, "states_at_the_fermi_level_per_eV_per_atom": 0.63, "mean_states_per_eV_per_atom_in_ranges_from_the_fermi_level": {"−1.5 to 0 eV": 0.59, "−0.3 to 0 eV": 0.58, "0 to 0.3 eV": 0.85, "0 to 1.5 eV": 1.14}, "shares_at_the_fermi_level_percent": {"La 5d": 65, "Ru 4d": 8, "La 4f": 7, "Ge 4p": 5, "the rest": 15}, "states_at_the_fermi_level_per_eV_per_atom_of_its_element": {"La 5d": 0.68, "La 4f": 0.076, "Ru 4d": 0.25, "Ge 4s": 0.012, "Ge 4p": 0.16}}, "ground_state": {"method": "r²SCAN", "program": "our DFT code", "energy_above_hull_meV_per_atom": 31, "magnetic_order": "ferromagnetic", "kind_of_order_is_decided_in_this_method": false}, "notes_on_the_results": {"notes": ["Within 1.5 eV of the Fermi level the density of states, per eV and atom and averaged over about 0.1 eV, is highest (1.84) at the upper end of that range. Within 1.5 eV of the Fermi level it is lowest (0.23) at −0.85 eV.", "The remaining notes are on the crystal's structure and ground state.", "DFT often gives a metal weak moments that the real one lacks, so this one's may not be real."]}, "run_times": {"this_property": ["Our DFT code, r²SCAN single point with density of states (10 atoms, 200 k-points, 1,134-point k-mesh for the density of states, spin-polarised): 4.0 min on 16 vCPUs (AMD EPYC)."]}}